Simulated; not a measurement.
{"stack_from_the_bottom_up": "Ir(111) | Al(111)", "subject": "The electrical resistance and the adhesion of a clean, sharp join of two conductors, as at the floor of a via in a chip's wiring.", "series": ["Sharp joins with Ir(111) (what changes is the other conductor, and with it the match of the lattices)", "Sharp joins with Al(111) (what changes is the other conductor, and with it the match of the lattices)"], "method": {"structure": "Plane-wave PAW r²SCAN in our DFT code, at 0 K, with a smooth cutoff centred on 570 eV and no spin–orbit coupling. The slab has 40 atoms and 27 Å², with vacuum beyond it and a dipole correction. Its crystals share one plane lattice, at which each bulk was relaxed along the normal. Each lead's outer planes keep that bulk's spacing, and the upper ones move as one block. The rest was relaxed with 28 k-points in the plane and 0.2 eV of Gaussian smearing, without spin.", "search": "The learned potentials PET-MAD-XS and PET-MAD proposed forms, in 360 relaxations and short anneals. Those varied each crystal's translation and twin, and the number of each lead's atoms at its face (by whole formula units), which come from or go to its bulk. 2 of 2 independent searches ended within 0.01 J/m² of PET-MAD's lowest. r²SCAN relaxed 6 forms, and the lowest that kept both leads' crystals whole is given. The faces, their terminations and orientation, and the repeat were chosen, and not searched. The interfaces were kept sharp, so mixing and reaction weren't tried.", "resistance": "Landauer transmission at zero bias between two semi-infinite perfect crystals, from plane-wave PAW DFT in our DFT code, in r²SCAN, PBEsol, LAK (the meta-GGA of Lebeda, Aschebrock and Kümmel) and PBEsol+SOC (with spin–orbit coupling), all on one structure. The junction's potential comes from a slab of 76 atoms, with about 15 Å or more of each crystal, k-points that span 38 Å or more, a Gaussian smearing of 0.1 eV and no search for lower electronic states. Each crystal's potential comes from a bulk run of its own. The plane waves fade out smoothly around 570 eV in r²SCAN, 330 eV in PBEsol, 570 eV in LAK and 330 eV in PBEsol+SOC. The conductance per area, G, is averaged over the electrons' energies at 300 K, with the atoms at rest, and is summed over 202 inequivalent k-points in r²SCAN, on a fixed mesh of 20×20. With G₁ and G₂ the perfect crystals' ballistic conductances, the specific resistance is 1/G − (1/G₁ + 1/G₂)/2, a formula that takes the arriving electrons' directions to be randomised. 1 fΩ m² is 10⁻¹⁵ Ω m².", "adhesion": "The work of adhesion parts two materials. A bare lead is left with a perfect, pure face, for which any atoms come from or go to its bulk. Each half keeps the stack's plane lattice, and was shaken and relaxed by r²SCAN, with no search for reconstructions. The energies are single points with 66 k-points and 0.15 eV of smearing, extrapolated to none, each with a search for lower electronic states, which tries other magnetic orders in r²SCAN only. PBEsol and RPBE use r²SCAN's structures, scaled evenly to their own mean volume of the two leads."}, "checks_and_errors": {"resistance": "This method missed its lab check. On sharp joins of 27 pairs of elemental metals, the main method differed from the resistances measured in cold, mostly sputtered multilayers by a factor of 1.8 on average, with 16 too high, and several off by over threefold. A magnet counted by a quarter of the sum of its two spins' resistances. Without the 4 pairs that mix most in those samples the mean factor was 1.6. Where two pairs' measurements differ by over 75%, it ordered them rightly 83% of the time. Through a layer of h-BN it was many orders of magnitude under the one measurement, whose transferred sheet may not have been in clean contact. We found no usable measurement for a conducting liner, a residue or a compound's join. As a second code, SIESTA with TBtrans repeated 88 of our smaller junctions in PBEsol, on the same structures and by the same formula. Of those, 53 had a liner or residue, and 81 were drawn at random. It gave no result on 2 more. It hadn't finished 2 more. Our DFT code's whole resistance differed from SIESTA's by a median 1.9%, and by at most 17%.", "adhesion": "Works of adhesion missed our lab check, on 12 similar pairs, nearly all with Cu. Clean cells at 0 K differed from the measurements, most of which were made hot, by 99% of their size on average (10 too high).", "our_tests_of_these_stacks": "In 12 stacks, longer leads with refined k-points moved the resistance by under 4%, but by 9% through graphene. In eight, denser k-points moved the work by under 1%. Relaxing 4 Å more of each lead moved the work by up to 3%, and the resistance by up to 4% in six joins and by 5, 9 and 21% through three crystalline films. In 12 joins drawn at random, a search of twice the effort from another seed found a form over 0.01 J/m² lower once, by 0.02 J/m². Another orientation can change both values far more.", "limits": "A real join is often rough, mixed or contaminated. A small repeat has no widely spaced misfit dislocations, and fixes the crystals' orientation and strain."}, "layers_in_r²SCAN": {"lower Ir": {"crystal": "fcc", "surface_cells": 4, "principal_strains_in_the_plane_percent": [1.9, 1.9], "strain_along_the_normal_percent": -1.0}, "upper Al": {"crystal": "fcc", "surface_cells": 4, "principal_strains_in_the_plane_percent": [-1.9, -1.9], "strain_along_the_normal_percent": 1.5, "least_angle_between_its_closest_rows_and_those_of_the_crystal_below_deg": 0}, "atoms_added_to_the_lower_and_the_upper_lead's_perfect_face": [0, 0]}, "resistance": {"by_method": {"r²SCAN": {"specific_resistance_fOhm_m2": 0.891, "conductance_per_fOhm_m2": 0.662, "perfect_crystal's_ballistic_conductance_per_fOhm_m2": {"lower Ir": 1.83, "upper Al": 1.44}, "percent_of_channels_reflected": {"lower Ir": 63.9, "upper Al": 54.2}, "percent_that_must_reflect_for_want_of_a_channel_at_the_same_wavevector_of_this_cell": {"lower Ir": 23.0, "upper Al": 2.0}, "change_in_the_resistance_on_every_other_k_point_percent": 5.8}, "PBEsol": {"specific_resistance_fOhm_m2": 0.844, "conductance_per_fOhm_m2": 0.6929, "perfect_crystal's_ballistic_conductance_per_fOhm_m2": {"lower Ir": 1.86, "upper Al": 1.51}, "percent_of_channels_reflected": {"lower Ir": 62.8, "upper Al": 54.3}, "percent_that_must_reflect_for_want_of_a_channel_at_the_same_wavevector_of_this_cell": {"lower Ir": 21.0, "upper Al": 3.0}, "program's_estimate_of_the_k_sum's_error_in_the_conductance_percent": 0.7}, "LAK": {"specific_resistance_fOhm_m2": 0.946, "conductance_per_fOhm_m2": 0.6351, "perfect_crystal's_ballistic_conductance_per_fOhm_m2": {"lower Ir": 1.8, "upper Al": 1.42}, "percent_of_channels_reflected": {"lower Ir": 64.7, "upper Al": 55.4}, "percent_that_must_reflect_for_want_of_a_channel_at_the_same_wavevector_of_this_cell": {"lower Ir": 23.0, "upper Al": 2.0}, "change_in_the_resistance_on_every_other_k_point_percent": 5.6}, "PBEsol+SOC": {"specific_resistance_fOhm_m2": 0.842, "conductance_per_fOhm_m2": 0.6873, "perfect_crystal's_ballistic_conductance_per_fOhm_m2": {"lower Ir": 1.76, "upper Al": 1.52}, "percent_of_channels_reflected": {"lower Ir": 61.0, "upper Al": 54.7}, "percent_that_must_reflect_for_want_of_a_channel_at_the_same_wavevector_of_this_cell": {"lower Ir": 17.0, "upper Al": 4.0}, "change_in_the_resistance_on_every_other_k_point_percent": -2.2}}, "range_across_methods_as_percent_of_their_mean": 11.8, "what_it_adds_to_a_via_of_10_by_10_nm_in_r²SCAN_ohm": 8.91, "specific_resistance_if_the_join_scattered_every_electron_at_random_from_r²SCAN's_leads_fOhm_m2": 0.619}, "adhesion": {"lower Ir | upper Al": {"work_of_adhesion_J_m2": {"r²SCAN": 5.15, "PBEsol": 5.2, "RPBE": 4.35}, "work_functions_of_the_parted_faces_in_r²SCAN_eV": {"lower half": 5.52, "upper half": 4.07}}}, "other_low_forms": [{"r²SCAN_energy_over_the_given_form_J_m2": 0.032, "r²SCAN_specific_resistance_fOhm_m2": 1.08}], "with_copper_for_comparison": {"Cu(111) | Ir(111)": {"specific_resistance_fOhm_m2": {"r²SCAN": 0.486, "PBEsol": 0.488, "LAK": 0.503, "PBEsol+SOC": 0.496}, "work_of_adhesion_J_m2": {"r²SCAN": 3.39, "PBEsol": 3.57, "RPBE": 2.62}}, "Cu(111) | Al(111)": {"specific_resistance_fOhm_m2": {"r²SCAN": 0.381, "PBEsol": 0.328, "LAK": 0.408}, "work_of_adhesion_J_m2": {"r²SCAN": 2.55, "PBEsol": 2.68, "RPBE": 1.96}}}, "bonds_and_charges_in_r²SCAN": {"lower Ir | upper Al": {"spacing_of_the_two_first_layers_A": 1.99, "their_ranges_of_heights_A": [0.0, 0.0], "pairs_of_the_two_materials": {"Ir-Al": {"shortest_A": 2.55, "within_3.14_A": {"per_nm2": 45.1, "mean_A": 2.55}}}, "atoms_at_the_interface": {"lower Ir": {"Ir": {"atoms": 4, "mean_bader_charge_e": -1.25}}, "upper Al": {"Al": {"atoms": 4, "mean_bader_charge_e": 1.37}}}}, "the leads' deeper relaxed planes": {"lower Ir": {"Ir": {"atoms": 8, "mean_bader_charge_e": 0.0}}, "upper Al": {"Al": {"atoms": 8, "mean_bader_charge_e": -0.05}}}, "net_bader_charge_e_per_nm2": {"lower Ir": -18.8, "upper Al": 18.8}}, "structure": {"about": "The relaxed slab. Its first 8 atoms and its next 8 are perfect crystal, which the lower and the upper lead continue.", "cell_A": [[5.5435, 0.0, 0.0], [-2.7717, 4.8008, 0.0], [0.0, 0.0, 34.0]], "atoms_A": [["Ir", 0.0, 3.201, 8.698], ["Ir", 1.386, 0.8, 8.698], ["Ir", 2.772, 3.201, 8.698], ["Ir", 4.158, 0.8, 8.698], ["Ir", -1.386, 4.001, 6.5], ["Ir", 0.0, 1.6, 6.5], ["Ir", 1.386, 4.001, 6.5], ["Ir", 2.772, 1.6, 6.5], ["Al", 1.379, 3.937, 24.339], ["Al", -1.392, 3.937, 24.339], ["Al", -0.007, 1.536, 24.339], ["Al", 2.765, 1.536, 24.339], ["Al", 2.765, 4.737, 26.679], ["Al", -0.007, 4.737, 26.679], ["Al", 1.379, 2.336, 26.679], ["Al", 4.151, 2.336, 26.679], ["Ir", 4.154, 0.796, 15.313], ["Ir", 2.768, 3.196, 15.313], ["Ir", 1.383, 0.796, 15.313], ["Ir", -0.003, 3.196, 15.313], ["Ir", 2.77, 1.601, 13.062], ["Ir", 1.384, 4.001, 13.062], ["Ir", -0.002, 1.601, 13.062], ["Ir", -1.388, 4.001, 13.062], ["Ir", 1.385, 2.4, 10.872], ["Ir", 2.771, 0.0, 10.872], ["Ir", -1.386, 2.4, 10.872], ["Ir", -0.001, 0.0, 10.872], ["Al", 2.769, 1.594, 17.3], ["Al", -0.002, 1.594, 17.3], ["Al", -1.388, 3.994, 17.3], ["Al", 1.383, 3.994, 17.3], ["Al", 4.155, 2.383, 19.622], ["Al", 1.383, 2.383, 19.622], ["Al", -0.003, 4.784, 19.622], ["Al", 2.769, 4.784, 19.622], ["Al", -0.005, 3.161, 21.979], ["Al", 2.767, 3.161, 21.979], ["Al", 4.152, 0.761, 21.979], ["Al", 1.381, 0.761, 21.979]]}, "run_times": ["r²SCAN relaxation of a bulk crystal, in our DFT code (1 atoms): 6 s on 8 vCPUs (AMD EPYC).", "r²SCAN relaxation of a bulk crystal, in our DFT code (1 atoms): 5 s on 16 vCPUs (AMD EPYC).", "r²SCAN relaxation of the bulk crystals on their common plane lattice, in our DFT code (1 atoms): 21 s on 16 vCPUs (AMD EPYC).", "search for the stack's forms with the learned potentials PET-MAD-XS and PET-MAD, 2 runs (40 atoms): 159 to 206 s each on 16 vCPUs (AMD EPYC).", "r²SCAN relaxation of the stack, in our DFT code, 6 runs (40 atoms): 123 to 384 s each on 16 vCPUs (AMD EPYC, Intel Xeon).", "r²SCAN single point, in our DFT code, 4 runs (20 to 40 atoms): 124 to 945 s each on 16 vCPUs (AMD EPYC, Intel Xeon).", "r²SCAN relaxation of one of the parted halves, in our DFT code, 2 runs (20 atoms): 16 to 52 s each on 16 vCPUs (Intel Xeon).", "PBEsol relaxation of a bulk crystal, in our DFT code (1 atoms): 5 s on 8 vCPUs (AMD EPYC).", "PBEsol relaxation of a bulk crystal, in our DFT code (1 atoms): 5 s on 16 vCPUs (AMD EPYC).", "PBEsol single point, in our DFT code, 3 runs (20 to 40 atoms): 32 to 175 s each on 16 vCPUs (AMD EPYC).", "RPBE relaxation of a bulk crystal, in our DFT code (1 atoms): 5 s on 8 vCPUs (AMD EPYC).", "RPBE relaxation of a bulk crystal, in our DFT code (1 atoms): 5 s on 16 vCPUs (Intel Xeon Platinum 8488C).", "RPBE single point, in our DFT code, 3 runs (20 to 40 atoms): 78 to 299 s each on 16 vCPUs (AMD EPYC, Intel Xeon).", "r²SCAN transmission in our DFT code, 3 runs (76 atoms): 33 to 101 s each on one H100.", "PBEsol transmission in our DFT code, 2 runs (76 atoms): 32 to 68 s each on one H100.", "LAK transmission in our DFT code (76 atoms): 45 s on one H100.", "PBEsol+SOC transmission in our DFT code (76 atoms): 96 s on one H100."]}